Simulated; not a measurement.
{"formula": "Sr2VN3", "space_group": "Cmce", "property": "lattice thermal conductivity", "of": {"temperature_K": 600}, "method": {"name": "the phonons' Boltzmann equation by relaxation times, with three-phonon and isotope scattering, and wave-like tunnelling between branches, on forces from r²SCAN", "program": "The DFT code and phono3py 4.13, with our own scripts for the force constants", "known_error": "In our tests near 300 K, some in PBEsol, crystals that were too anharmonic for this method or had imaginary modes came out at 0.3 to 4 times the measured value."}, "notes": ["The crystal is taken as perfectly ordered, and any mixing of its elements on one kind of site, as in a solid solution, would usually lower the conductivity, and greatly if their masses differ widely.", "An element's sites are numbered in the order in which the structure lists them.", "Wavevectors q are in the reciprocal axes of the conventional cell.", "The remaining notes are on the crystal's structure and ground state.", "The gap in r²SCAN is typically 20 to 30% too narrow, by our tests."], "caution": "Some of these results are doubtful; see the notes after them.", "structure": {"cell": {"a": 5.702, "b": 11.004, "c": 12.299}, "sites": [["Sr", "8f", 0, 0.0532, 0.1456], ["Sr", "8f", 0, 0.1391, 0.5775], ["V", "8f", 0, 0.2475, 0.3363], ["N", "8e", 0.25, 0.2872, 0.25], ["N", "8f", 0, 0.0893, 0.3664], ["N", "8f", 0, 0.1605, 0.9536]], "relaxed_in": "r²SCAN", "starting_structure": "a guess, made by putting other elements into another crystal's structure, and relaxing or resizing it with learned potentials"}, "values": {"conductivity_W_per_m_K": null}, "ground_state": {"method": "r²SCAN", "program": "dft", "energy_above_hull_meV_per_atom": 0, "magnetic_order": "none"}, "notes_on_the_results": {"notes": ["The conductivity isn't settled, since the fitted force constants give imaginary phonons, among them one of 18i cm⁻¹ at q = (0, 0, 1/3) (in the Brillouin zone of Cmce), moving the atoms mostly along a, with 46% of its kinetic energy on Sr (28% on Sr2 and 18% on Sr1), 42% on N (20% on N2 and 18% on N1) and 12% on V, so the crystal may be unstable at 0 K in this method, though the error from the fit or the k-points can be as large in a soft mode.", "With the imaginary modes simply left out, phono3py gives 1.3 W/(m K) at 600 K, as a mean over directions, with principal values from 1.0 to 1.8. That is by relaxation times and tunnelling, and without four-phonon scattering. It may be far off, and counts as no value. In our test in DFT, five real crystals with modes of up to 110i cm⁻¹ came out at 0.3 to 1.9 times their measured conductivities.", "Its harmonic spectrum, by frozen waves, leaves it unsettled whether any mode is imaginary. The lowest came out at 13i cm⁻¹ at q = (0, 0, 1/4)."]}, "run_times": {"this_property": ["Drawing of randomly displaced supercells: 2 s on 4 vCPUs (Intel Xeon).", "r²SCAN single point, 62 runs: from 7 s (72 atoms, 6 k-points) to 84 s (120 atoms, 2×2×2 k-mesh) on 16 vCPUs, summing to 36 min.", "r²SCAN DFPT permittivity and Born charges with their ground state (24 atoms, 48 k-points, further k-points of its own for the field's response): 85 s on 16 vCPUs (Intel Xeon).", "phono3py, harmonic phonons, after a fit of force constants to given forces (24 atoms, 270 q-points): 74 s on 16 vCPUs (Intel Xeon).", "phono3py, phonon Boltzmann transport by relaxation times with three-phonon scattering, after a fit of force constants to given forces (24 atoms, 270 q-points): 3.1 min on 16 vCPUs (Intel Xeon).", "Together these used 11 vCPU-hours."]}}